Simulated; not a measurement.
{"formula": "ZrTiSn", "space_group": "P4/nmm", "property": "Bader charges", "method": {"name": "r²SCAN, with Bader's analysis of the density", "program": "our DFT code", "known_error": "In our tests on over 100 crystals, our DFT code's and VASP's mean charges of an element differed by 0.01 e in the median, and by about 0.3 e at most, in perchlorates, where our DFT code's match a calculation with all the electrons."}, "notes": ["A Bader charge is not an oxidation state: in a salt it's usually smaller, and in an alloy it also counts how the atoms share the space.", "Our own script averages the atoms' charges, and gives any maximum of the density on a bond between two like atoms of a non-metal or metalloid to those atoms.", "Electrons between the atoms, as in an electride, count as an atom's unless the density has a maximum there.", "The values leave out spin–orbit coupling.", "The remaining notes are on the crystal's structure and ground state.", "r²SCAN can give a metal moments that are too large, or that the real one lacks, and can choose the wrong order."], "caution": "The crystal's structure or ground state is in some doubt; see the notes after the results.", "values": {"mean_charges_e": {"Zr": 1.23, "Ti": 0.75, "Sn": -1.97}, "mean_basin_volumes_Å3": {"Zr": 17.8, "Ti": 14.5, "Sn": 31.0}}, "structure": {"origin_choice": 2, "cell": {"a": 4.033, "c": 7.787}, "sites": [["Zr", "2c", 0.25, 0.25, 0.358], ["Ti", "2a", 0.75, 0.25, 0], ["Sn", "2c", 0.25, 0.25, 0.7383]], "relaxed_in": "r²SCAN", "starting_structure": "a calculated one from the Alexandria database"}, "ground_state": {"method": "r²SCAN", "program": "our DFT code", "energy_above_hull_meV_per_atom": 0, "magnetic_order": "ferromagnetic", "kind_of_order_is_decided_in_this_method": false}, "notes_on_the_results": {"notes": ["The remaining notes are on the crystal's structure and ground state.", "Learned potentials relaxed some other structures of this formula and put them higher, and DFT didn't calculate them, so one may still be lower.", "The magnetic order is undecided, since the lowest states are too close to rank with confidence.", "A non-collinear magnetic order, of which none was calculated, is likely to be lower."]}, "run_times": {"this_property": ["Our DFT code, r²SCAN single point with Bader charges (6 atoms, 864 k-points, spin-polarised): 86 s on 4 vCPUs (Intel Xeon)."]}}